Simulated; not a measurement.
{"formula": "Ca19In8N7", "space_group": "Fm-3m", "property": "magnetic ground state among collinear orders", "method": {"name": "r²SCAN", "program": "dft", "known_error": "On metals with no moment on V to Ni or in an f shell in our tests, it told rightly whether a magnet has a net moment or is an antiferromagnet in 4 of 7, gave moments to 7 of 18 that have no magnetic order, and made weak magnets' moments several times too large. Its competing phases and elements may have used one too. Put on one zero, their energies agreed within 0.13 meV per atom in nine of ten, but about one magnetic run in fifty ended in another state."}, "notes": ["The polarisation is averaged over about 0.1 eV.", "This is the lowest state found from two collinear starts."], "caution": "Some of these results are doubtful; see the notes after them.", "values": {"magnetic_order": "ferromagnetic", "kind_of_order_is_decided_in_this_method": false, "net_moment_μB_per_formula_unit": 0.75, "magnetisation_T": 0.011, "spin_polarisation_at_fermi_level_percent": 15}, "structure": {"cell": {"a": 14.675}, "sites": [["Ca", "4a", 0, 0, 0], ["Ca", "24e", 0.3337, 0, 0], ["Ca", "48h", 0, 0.1635, 0.1635], ["In", "32f", 0.3246, 0.3246, 0.3246], ["N", "4b", 0.5, 0.5, 0.5], ["N", "24e", 0.174, 0, 0]], "relaxed_in": "r²SCAN", "starting_structure": "a calculated one from the Materials Project"}, "ground_state": {"method": "r²SCAN", "program": "dft", "energy_above_hull_meV_per_atom": 0}, "notes_on_the_results": {"notes": ["The magnetic order is undecided, since no order with opposed spins was tried. The values are for parallel spins. The moment lies between the atoms. DFT often gives a metal weak moments that the real one lacks, so this one's may not be real.", "It isn't a half-metal: the minority spin has a gap of 0.29 eV, but the Fermi level lies 0.06 eV above it.", "The ground state's bands, in r²SCAN, touch or overlap only slightly, and that functional can close a real gap."]}}